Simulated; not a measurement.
{"formula": "ScFeCo2C", "space_group": "P4/mmm", "property": "magnetic moments under pressure", "method": {"name": "r²SCAN, from cells of slightly less and more volume with the shape and atoms relaxed, at 0 K", "program": "dft", "known_error": "In our tests of r²SCAN on three strongly magnetic metals, the net moment's fall with pressure was within 12% of the measured one in two of them, but three times too small in YFe₂, and in 29 crystals whose d ln m/d ln V was 1 or more, another meta-GGA found no magnetic order in half, and typically differed by a factor of two in the rest."}, "notes": ["The remaining notes are on the crystal's structure and ground state.", "r²SCAN puts the magnetic metals Cr, Fe and Co too low in energy beside many of their compounds, so one that has been made can seem unstable, most of all where that element is among its competing phases.", "r²SCAN can give a metal moments that are too large, or that the real one lacks, and can choose the wrong order."], "caution": "The crystal's structure or ground state is in some doubt; see the notes after the results.", "structure": {"cell": {"a": 3.835, "c": 3.831}, "sites": [["Sc", "1a", 0, 0, 0], ["Fe", "1c", 0.5, 0.5, 0], ["Co", "2e", 0, 0.5, 0.5], ["C", "1d", 0.5, 0.5, 0.5]], "relaxed_in": "r²SCAN", "starting_structure": "a calculated one from the Alexandria database"}, "values": {"log_moment_slope_with_log_volume": 2.53, "hydrostatic_bulk_modulus_GPa": 166}, "ground_state": {"method": "r²SCAN", "program": "dft", "energy_above_hull_meV_per_atom": 224, "magnetic_order": "antiferromagnetic"}, "notes_on_the_results": {"notes": ["With 2% less and more volume (steps of 0.02 in ln V), and the shape and atoms relaxed, in the same magnetic order, the pressure changes by +3.48 and −3.15 GPa, which is a bulk modulus of 166 GPa. Each 1% of volume changes a by 0.33% and c by 0.34%.", "The integral of the spin density's size, which is 0.92 μB per atom, changes by −5.05% when squeezed and by +5.08% when stretched, so d ln m/d ln V is 2.53.", "The remaining notes are on the crystal's structure and ground state.", "In its magnetic order, a distortion shifts atoms by up to 0.03 Å, which is averaged out in the structure that is given."]}, "run_times": {"this_property": ["r²SCAN relaxation in a fixed cell, 5 runs (10 atoms, 810 k-points, spin-polarised): from 12 s (1 step) to 46 s (5 steps) on 16 vCPUs, summing to 2.1 min."]}}